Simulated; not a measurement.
{"what": "The least recoil energy that knocks H off a surface, as in sputtering and in the ion step of plasma atomic layer etching", "surface": "β-Si₃N₄(0001) with 6.0 F and 6.0 NH per nm²", "kick": "It's given to the H atom, 50° from the outward normal, towards one azimuth that was drawn at random from those with no atom straight ahead.", "series": "Other records change the material, its ending, the modifier, its coverage, the kicked atoms or the angle.", "method": "Born–Oppenheimer molecular dynamics in plane-wave PAW DFT, with r²SCAN in VASP, a cutoff of 400 eV and no dipole correction. It has Γ alone, Gaussian smearing of 0.08 eV, whose free energy it follows, and the PAW files F, H, N and Si.", "search": "The kicked atoms are given one common velocity, and the rest start still, at 0 K. Velocity Verlet moves them on VASP's forces, with no thermostat and a time step that keeps each move under about 0.1 Å. As bonds stretch, the electrons are solved again from spin-polarised starts, and a lower state is taken. A trial near the threshold then goes back to about where that state became the lower. The energy that it still gains is added to the outward motion of the kicked atoms and their ligands. A trial ends once the leading atom has turned back, or has come clear, with whatever it carries, by 2.5 Å more than the covalent radii's sum and at least 4 Å, or by 0.8 Å less once it's over the whole slab and pulled by under 0.2 eV/Å. One that does neither in 1.6 ps or 700 steps, or that nears the slab's next image, counts as not leaving. One that is clear counts as leaving if it has energy to spare. That is its kinetic energy along the normal, less the binding that remains and the numerical drift of the total energy, of which a hot molecule, or one with atoms that weren't kicked, is charged only its rise's share. The binding comes from the slab and the fragment calculated apart, each neutral and as it stands. Kicks are tried until one that takes it off and one that doesn't lie within 6%. That assumes that a stronger kick never does less, which can fail where the atom runs into others or can take them with it. Where that seemed likely, a weaker kick was tried too.", "limits": "This is one site and one direction, and counts only the first flight. What leaves is taken to be neutral, and the electrons stay in their lowest state that was found. Their total spin is free to change, which a real flight may be too quick for, and would then cost more. There are no vibrations, which would spread the threshold, and no spin–orbit coupling, which would lower it for a heavy open-shell atom. It isn't the ion energy at which sputtering begins, since an ion passes on only part of its energy, and that has to be turned outwards.", "check_against_measurements": "Three thresholds in r²SCAN were checked against electron-beam damage. A threshold's largest part is the energy to free an atom, which was checked by 24 elements' cohesive energies, without zero-point or spin–orbit terms. In r²SCAN those are a mean of 0.36 eV (6%) off, and the differences between elements 0.51 eV (25%), of which 94% have the right sign. The three thresholds meet the marks that were set beforehand, and those differences miss theirs, of 20%. Neither check has a surface of this sort, so it's unchecked.", "slab": "F₉H₂₇N₆₀Si₄₅, over 150 Å². The slab was cut from the bulk crystal, with five atomic planes. Its lowest layers are held at the bulk's places, and their cut bonds are capped with H. Its top was annealed with the learned potential PET-MAD-S 1.6, and r²SCAN+rVV10 then chose among several forms. The crystal's own narrow channels run straight through the slab, to its held back. Its lowest empty level lies at its back. Its lattice is r²SCAN+rVV10's, from our DFT code. Its free atoms were relaxed in r²SCAN in VASP, to a largest force of 0.04 eV/Å.", "threshold_in_r²SCAN": {"eV": 7.56, "between_eV": [7.442, 7.674], "found": "as the middle of those two kicks, to within 1.5%", "the_H_leaves_just_above_it_as": "H", "ratio_to_the_frozen_removal_energy": 1.5}, "the_kicked_atoms": {"about": "In r²SCAN, before the kick. Bonds are judged by distance, up to 1.25 times the covalent radii's sum, but none is counted between a compound's cations, and only one for an H on a non-metal. Bader's charges scatter by about 0.1 e between like atoms.", "kicked_mass_Da": 1.0, "depth_of_the_H_under_the_highest_atom_Å": 0.45, "bonds_to_the_rest_Å": {"H–N": [1.02]}, "Bader_charges_e": {"the_kicked_H": 0.48, "mean_of_the_atoms_that_hold_it": {"N": -1.99}}, "the_slab's_gap_on_these_k_points_eV": 4.95}, "frozen_removal_energy": {"about": "The energy to take the kicked atoms far away with every atom frozen, theirs and the slab's, as single points on the r²SCAN structure. The slab and the free atoms are each neutral, and each the lowest that a few starting spins led to. The other methods start from r²SCAN's electronic states, and only rVV10 has long-range dispersion. Nothing relaxes, so it's more than a desorption energy.", "eV": {"r²SCAN": 5.02, "r²SCAN+rVV10": 5.05, "PBEsol": 5.14, "RPBE": 4.76, "HSE06": 5.13}, "the_methods": "agree that it costs energy", "spread_eV": 0.38, "spread_%_of_r²SCAN's": 7.7, "moments_in_r²SCAN_μB": {"free H": 1, "the slab that is left": 1.0}}, "trials_in_r²SCAN": [{"kick_eV": 5.821, "outcome": "the H turned back", "after_fs": 8, "steps_calculated": 21, "highest_rise_Å": 0.6, "drift_of_the_total_energy_%_of_the_kick": 0.4}, {"kick_eV": 7.442, "outcome": "the H turned back", "after_fs": 32, "steps_calculated": 66, "highest_rise_Å": 1.51, "gained_by_changes_of_spin_state_eV": 0.01, "drift_of_the_total_energy_%_of_the_kick": 0.1}, {"kick_eV": 7.674, "outcome": "H leaves", "after_fs": 40, "steps_calculated": 89, "highest_rise_Å": 3.15, "kinetic_energy_along_the_normal_eV": 0.58, "binding_that_remains_eV": 0.02, "spare_eV": 0.55, "gained_by_changes_of_spin_state_eV": 0.02, "drift_of_the_total_energy_%_of_the_kick": 0.1}, {"kick_eV": 7.914, "outcome": "H leaves", "after_fs": 33, "steps_calculated": 84, "highest_rise_Å": 3.47, "kinetic_energy_along_the_normal_eV": 1.62, "binding_that_remains_eV": 0.01, "spare_eV": 1.6, "gained_by_changes_of_spin_state_eV": 0.02, "drift_of_the_total_energy_%_of_the_kick": 0.1}, {"kick_eV": 8.415, "outcome": "H leaves", "after_fs": 29, "steps_calculated": 84, "highest_rise_Å": 3.45, "kinetic_energy_along_the_normal_eV": 1.58, "binding_that_remains_eV": 0.01, "spare_eV": 1.59, "gained_by_changes_of_spin_state_eV": 0.03, "drift_of_the_total_energy_%_of_the_kick": -0.3}, {"kick_eV": 9.515, "outcome": "H leaves", "after_fs": 25, "steps_calculated": 85, "highest_rise_Å": 3.26, "kinetic_energy_along_the_normal_eV": 1.16, "binding_that_remains_eV": 0.01, "spare_eV": 1.15, "gained_by_changes_of_spin_state_eV": 0.01, "drift_of_the_total_energy_%_of_the_kick": -0.1}, {"kick_eV": 11.41, "outcome": "H leaves", "after_fs": 20, "steps_calculated": 82, "highest_rise_Å": 3.4, "kinetic_energy_along_the_normal_eV": 1.37, "binding_that_remains_eV": 0.01, "spare_eV": 1.36, "gained_by_changes_of_spin_state_eV": 0.02, "drift_of_the_total_energy_%_of_the_kick": 0.0}], "the_slowest_flight_that_left": {"about": "In r²SCAN, after the kick of 7.674 eV. The rise, the kinetic energy and the pull are along the normal, for the centre of mass of the kicked atoms with any ligands that hung on them, less any that have broken away. Their moment is that within the PAW spheres, which hold only part of it.", "columns": ["fs", "rise_Å", "kinetic_energy_eV", "the_cell's_potential_energy_eV", "pull_back_eV_per_Å", "moment_μB"], "rows": [[2.5, 0.52, 1.15, 2.46, 4.99, 0.0], [14.07, 1.0, 0.03, 5.3, -0.27, 0.37], [23.62, 1.52, 0.35, 6.07, -0.2, 0.11], [29.57, 2.03, 0.46, 5.96, -0.38, 0.32], [34.5, 2.53, 0.58, 5.89, -0.05, 0.38], [39.26, 3.03, 0.58, 5.69, 0.03, 0.38]], "hardest_pull_eV_per_Å": 5.31, "at_a_rise_of_Å": 0.38, "as_H_comes_clear": {"angle_from_the_normal_deg": 52, "kinetic_energy_of_its_sideways_motion_eV": 0.93, "kinetic_energy_of_the_slab_eV": 0.54, "largest_move_of_an_atom_of_the_slab_Å": 0.24}}, "least_energy_of_a_particle_that_could_give_the_kick": {"about": "By the kinematics of one elastic head-on collision, from the r²SCAN threshold. They hold only for one direct hit from behind the atom, as by an electron that has crossed a thin foil, and aren't thresholds for a plasma's ions.", "an_ion_eV": {"He": 11.8, "Ne": 41.7, "Ar": 78.7, "Kr": 161.0, "Xe": 250.0}, "an_electron_keV": 3.46}, "tests_of_the_method": {"The frozen removal energy in r²SCAN on a shifted 2×2 mesh": {"eV": 5.02, "difference_eV": 0.0, "difference_%": 0.0}}, "structure": {"about": "In Å, with atoms counted from 0.", "cell": [[13.158, 0.0, 0.0], [-6.579, 11.395, 0.0], [0.0, 0.0, 22.3]], "symbols": ["Si", "Si", "Si", "Si", "Si", "Si", "Si", "Si", "Si", "N", "N", "N", "N", "N", "N", "N", "N", "N", "N", "N", "N", "Si", "Si", "Si", "Si", "Si", "Si", "Si", "Si", "Si", "N", "N", "N", "N", "N", "N", "N", "N", "N", "N", "N", "N", "Si", "Si", "Si", "Si", "Si", "Si", "Si", "Si", "Si", "N", "N", "N", "N", "N", "N", "N", "N", "N", "N", "N", "N", "Si", "Si", "Si", "Si", "Si", "Si", "Si", "Si", "Si", "N", "N", "N", "N", "N", "N", "N", "N", "N", "N", "N", "N", "Si", "Si", "Si", "Si", "Si", "Si", "Si", "Si", "Si", "N", "N", "N", "N", "N", "N", "N", "N", "N", "N", "N", "N", "H", "H", "H", "H", "H", "H", "H", "H", "H", "H", "H", "H", "H", "H", "H", "H", "H", "H", "H", "H", "H", "H", "H", "H", "H", "H", "H", "F", "F", "F", "F", "F", "F", "F", "F", "F"], "positions": [[1.52, 2.207, 3.197], [1.52, 9.804, 3.197], [8.099, 6.006, 3.197], [3.908, 4.011, 3.197], [10.487, 0.212, 3.197], [-2.672, 7.809, 3.197], [1.152, 5.177, 3.197], [7.731, 1.378, 3.197], [7.731, 8.975, 3.197], [2.193, 3.798, 3.197], [8.772, 0.0, 3.197], [-4.386, 7.597, 3.197], [-0.203, 9.989, 3.197], [6.376, 6.19, 3.197], [-0.203, 2.392, 3.197], [4.609, 2.426, 3.197], [4.609, 10.023, 3.197], [-1.97, 6.225, 3.197], [-4.406, 10.375, 3.197], [2.173, 6.577, 3.197], [8.752, 2.779, 3.197], [5.059, 1.591, 4.649], [5.059, 9.188, 4.649], [-1.52, 5.39, 4.649], [-3.908, 11.183, 4.649], [2.672, 7.384, 4.649], [9.251, 3.586, 4.649], [-1.152, 10.017, 4.649], [5.427, 6.218, 4.649], [-1.152, 2.42, 4.649], [4.386, 0.0, 4.649], [4.386, 7.597, 4.649], [-2.193, 3.798, 4.649], [0.203, 5.205, 4.649], [6.782, 1.406, 4.649], [6.782, 9.003, 4.649], [1.97, 1.372, 4.649], [1.97, 8.969, 4.649], [8.549, 5.171, 4.649], [4.406, 4.818, 4.649], [10.985, 1.02, 4.649], [-2.173, 8.617, 4.649], [1.51, 2.211, 6.091], [1.51, 9.808, 6.09], [8.089, 6.01, 6.09], [3.909, 4.0, 6.091], [10.489, 0.202, 6.091], [-2.669, 7.799, 6.09], [1.159, 5.184, 6.09], [7.739, 1.386, 6.09], [7.739, 8.983, 6.091], [2.193, 3.798, 6.103], [8.772, 0.0, 6.103], [-4.386, 7.597, 6.103], [-0.219, 9.982, 6.104], [6.36, 6.183, 6.105], [-0.219, 2.385, 6.105], [4.623, 2.416, 6.105], [4.623, 10.013, 6.104], [-1.956, 6.215, 6.104], [-4.404, 10.393, 6.105], [2.174, 6.594, 6.104], [8.753, 2.796, 6.104], [5.077, 1.589, 7.57], [5.076, 9.185, 7.57], [-1.503, 5.387, 7.57], [-3.914, 11.199, 7.57], [2.664, 7.4, 7.57], [9.243, 3.602, 7.57], [-1.162, 10.003, 7.57], [5.417, 6.204, 7.57], [-1.162, 2.406, 7.57], [4.386, 0.0, 7.677], [4.386, 7.597, 7.677], [-2.193, 3.798, 7.676], [0.214, 5.17, 7.536], [6.793, 1.371, 7.536], [6.793, 8.968, 7.536], [1.995, 1.399, 7.536], [1.995, 8.996, 7.536], [8.574, 5.198, 7.536], [4.37, 4.827, 7.536], [10.949, 1.028, 7.536], [-2.209, 8.625, 7.536], [1.546, 2.218, 8.98], [1.546, 9.815, 8.98], [8.124, 6.017, 8.98], [3.885, 4.028, 8.98], [10.465, 0.229, 8.98], [-2.694, 7.826, 8.98], [1.149, 5.149, 8.979], [7.728, 1.351, 8.979], [7.728, 8.948, 8.979], [2.193, 3.798, 9.135], [8.773, 0.0, 9.135], [-4.386, 7.597, 9.135], [-0.141, 9.947, 8.944], [6.438, 6.149, 8.944], [-0.141, 2.35, 8.944], [4.615, 2.501, 8.944], [4.615, 10.098, 8.944], [-1.965, 6.299, 8.944], [-4.475, 10.343, 8.944], [2.105, 6.545, 8.944], [8.684, 2.746, 8.944], [4.546, 1.866, 2.36], [4.546, 9.463, 2.36], [-2.033, 5.664, 2.36], [-3.89, 10.602, 2.359], [2.69, 6.803, 2.359], [9.268, 3.005, 2.359], [-0.657, 10.323, 2.36], [5.922, 6.525, 2.36], [-0.657, 2.727, 2.36], [1.971, 1.461, 2.0], [1.971, 9.058, 2.0], [8.55, 5.26, 2.0], [4.328, 4.775, 2.0], [10.907, 0.976, 2.0], [-2.251, 8.573, 2.0], [0.28, 5.159, 2.0], [6.859, 1.361, 2.0], [6.859, 8.958, 2.0], [4.643, 1.978, 9.814], [4.64, 9.573, 9.814], [-1.939, 5.775, 9.814], [-4.035, 10.629, 9.814], [2.547, 6.829, 9.813], [9.124, 3.032, 9.814], [-0.609, 10.185, 9.814], [5.971, 6.391, 9.813], [-0.608, 2.59, 9.813], [2.047, 1.398, 10.263], [2.047, 8.996, 10.263], [8.625, 5.197, 10.263], [4.343, 4.872, 10.263], [10.923, 1.074, 10.263], [-2.236, 8.67, 10.263], [0.192, 5.122, 10.264], [6.771, 1.324, 10.264], [6.771, 8.922, 10.264]], "held_atoms": [0, 1, 2, 3, 4, 5, 6, 7, 8, 9, 10, 11, 12, 13, 14, 15, 16, 17, 18, 19, 20, 21, 22, 23, 24, 25, 26, 27, 28, 29, 30, 31, 32, 33, 34, 35, 36, 37, 38, 39, 40, 41, 105, 106, 107, 108, 109, 110, 111, 112, 113, 114, 115, 116, 117, 118, 119, 120, 121, 122], "kicked_atoms": [123], "direction_of_the_kick": [0.676, 0.361, 0.643], "moves_of_over_0.2_Å_by_the_end_of_the_trial_at_7.674_eV": {"H 123": [4.94, 4.88, 3.15], "H 128": [0.19, -0.11, -0.09]}}, "run_times": ["r²SCAN relaxation in VASP (141 atoms): 1,030 s on 32 vCPUs (AMD EPYC).", "single point in VASP (r²SCAN), 9 runs (140 to 141 atoms): 100 to 492 s each on 32 vCPUs (AMD EPYC, Intel Xeon).", "single points of a free atom or molecule in VASP, in several spin states (r²SCAN) (1 atoms): 19 s on 16 vCPUs (Intel Xeon).", "a leg of a r²SCAN trajectory in VASP, 12 runs (141 atoms): 1,281 to 4,847 s each on 32 vCPUs (AMD EPYC, Intel Xeon).", "single points in VASP (r²SCAN, r²SCAN+rVV10, PBEsol, RPBE), 2 runs (140 to 141 atoms): 120 to 281 s each on 32 vCPUs (AMD EPYC, Intel Xeon).", "single points of a free atom or molecule in VASP, in several spin states (r²SCAN, r²SCAN+rVV10, PBEsol, RPBE) (1 atoms): 44 s on 16 vCPUs (Intel Xeon).", "r²SCAN single point in VASP, with Bader's charges by critic2 (141 atoms): 157 s on 32 vCPUs (AMD EPYC).", "single points in VASP (r²SCAN, HSE06), 2 runs (140 to 141 atoms): 842 to 1,172 s each on 32 vCPUs (AMD EPYC, Intel Xeon).", "single points of a free atom or molecule in VASP, in several spin states (r²SCAN, HSE06) (1 atoms): 64 s on 16 vCPUs (AMD EPYC)."]}